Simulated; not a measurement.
{"formula": "Nb3Si2", "space_group": "P4/mbm", "property": "phonon-limited electrical resistivity", "method": {"name": "Harmonic phonons and their coupling to the electrons by linear response in r²SCAN, without spin–orbit coupling, and then the Boltzmann equation, whose result our own script scales to the converged plasma energy", "program": "dft", "known_error": "In our tests it gave 0.35 to 1.6 times the measured resistivities of 37 compounds, and typically 0.85 times."}, "notes": ["The mesh of phonons stands for a supercell 12 Å wide. The electrons' smearing of 0.4 eV, with which the phonons were calculated, can hide a weak charge-density wave. For the sums over the Fermi surface, the phonons and their coupling were interpolated onto a much denser mesh.", "The resistivity that is given without an axis is the inverse of the conductivity's mean over directions, the mean free path is a mean too, and the plasma energy a root mean square.", "In our tests on 20 superconductors, λ in r²SCAN was typically 1.5 times the value inferred from experiment."], "caution": "Some of these results are doubtful; see the notes after them.", "structure": {"cell": {"a": 6.732, "c": 3.502}, "sites": [["Nb", "2a", 0, 0, 0], ["Nb", "4h", 0.1718, 0.6718, 0.5], ["Si", "4g", 0.3729, 0.8729, 0]], "relaxed_in": "r²SCAN", "starting_structure": "a calculated one from the Materials Project"}, "values": {"resistivity_300K_microohm_cm": 45, "resistivity_by_axis_300K_microohm_cm": {"a": 36, "c": 84}, "resistivity_rise_300K_percent_per_K": 0.38, "resistivity_77K_microohm_cm": 5.8, "resistivity_of_8nm_wire_along_best_of_three_axes_300K_microohm_cm": 49, "current_weighted_mean_free_path_300K_nm": 3.2, "drude_lifetime_300K_fs": 6.5, "electronic_thermal_conductivity_by_wiedemann_franz_300K_W_per_m_K": 16, "plasma_energy_eV": 4.1, "plasma_energy_by_axis_eV": {"a": 4.5, "c": 3.0}, "root_mean_square_fermi_speed_1e6_m_per_s": 0.39, "states_of_both_spins_at_fermi_level_per_eV_per_atom": 0.66, "electron_phonon_coupling_lambda": 0.67, "transport_electron_phonon_coupling": 0.66, "phonon_energy_below_which_half_of_the_transport_coupling_lies_meV": 20, "phonon_energy_below_which_half_of_the_resistivity_at_77K_lies_meV": 18}, "ground_state": {"method": "r²SCAN", "program": "dft", "energy_above_hull_meV_per_atom": 16, "magnetic_order": "none"}, "notes_on_the_results": {"notes": ["In μΩ cm, the resistivity is 1207 times the transport coupling, λ_tr, over the square of the plasma energy in eV, times 0.93 for how fully 300 K excites the phonons, and times 1.01 for the rest: the current favours the states that scatter least, and the bands change within kT of the Fermi level. The rise with temperature and the value at 77 K are by Ziman's formula, which at 77 K lay 10 to 80% above the full Boltzmann equation in our tests.", "The wire is a square one along a, the best of three directions at right angles, whose walls scatter every electron diffusely. Wires in other directions may differ: in our two tests on cubic metals, they gave up to 7% more in NiAl, and about twice as much in ReO₃.", "The mean free path isn't scaled to the converged plasma energy, and its convergence with the mesh for the Fermi surface wasn't checked. With an eighth of the points on the mesh for the Fermi surface, the resistivity comes out within 1%, and the wire's differs by 1%. The full mesh's density of states is within 3% of the converged one. The phonons' own mesh wasn't refined. At q = (0.5, 0, 0) and q = (0.5, 0, 0.5) in the reciprocal axes of the cell that is given, where a distortion would double the primitive cell, the phonons are merely interpolated, so an instability there could be missed."]}, "run_times": {"this_property": ["r²SCAN single point, 2 runs (10 atoms): 5 s (72 k-points) and 8 s (576 k-points) on 4 vCPUs (Intel Xeon).", "r²SCAN relaxation (10 atoms, 224 k-points, 3 steps): 13 s on 4 vCPUs (Intel Xeon).", "r²SCAN DFPT electron–phonon coupling with its ground state, Boltzmann resistivity and Eliashberg equations (10 atoms, 216 k-points, 8-point q-mesh, 4,096-point fine k- and q-mesh): 29 min on 60 vCPUs (Intel Xeon).", "Together these used 29 vCPU-hours."]}}